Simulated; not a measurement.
{"formula": "BaAs", "space_group": "Immm", "property": "electric field gradients and quadrupole couplings", "method": {"name": "r²SCAN+rVV10", "program": "dft", "known_error": "In our tests on 74 crystals, 83 quadrupole couplings of various elements lay typically 10% from the measured ones, and within 25% four times in five, though small ones can be far off."}, "notes": ["The gradients are for atoms at rest. Vzz is the tensor's principal value of largest size. A coupling is the size of eQVzz/h, for the isotope's tabulated quadrupole moment Q (Stone, IAEA, INDC(NDS)-0833, 2021)."], "caution": "The crystal's structure or ground state is in some doubt; see the notes after the results.", "structure": {"cell": {"a": 4.859, "b": 7.247, "c": 8.543}, "sites": [["Ba", "4i", 0, 0, 0.2706], ["As", "4g", 0, 0.3293, 0]], "relaxed_in": "r²SCAN+rVV10", "starting_structure": "a calculated one from the Open Quantum Materials Database"}, "values": {"sites": {"Ba": {"Vzz_1e21_V_per_m2": -7.25, "asymmetry": 0.45, "isotope": "137Ba", "quadrupole_coupling_size_MHz": 41.4, "highest_NQR_line_MHz": 21.4}, "As": {"Vzz_1e21_V_per_m2": 28.9, "asymmetry": 0.15, "Vzz_axis": "along b (towards a neighbouring As)", "isotope": "75As", "quadrupole_coupling_size_MHz": 218, "highest_NQR_line_MHz": 109}}}, "ground_state": {"method": "r²SCAN+rVV10", "program": "dft", "energy_above_hull_meV_per_atom": 48, "magnetic_order": "none"}, "notes_on_the_results": {"notes": ["By Löwdin's projections, As's p orbital along the axis of Vzz holds 0.95 electrons, and the two across it 1.44 each on average. These counts move charge from anions to cations, so they compare only between sites with like neighbours, and to about 0.03 electron. In our tests such counts followed large changes of a gradient, but not always those of about 10%.", "The remaining notes are on the crystal's structure and ground state.", "Another structure of this formula, one built by analogy with a form of SrAs, in space group P-62m, lies 47 meV per atom below the crystal.", "In r²SCAN+rVV10, a gap as narrow as this crystal's is often half the real one, or less."]}, "run_times": {"this_property": ["r²SCAN+rVV10 single point with electric field gradients (4 atoms, 288 k-points): 14 s on 4 vCPUs (AMD EPYC).", "r²SCAN+rVV10 single point (4 atoms, 288 k-points): 12 s on 4 vCPUs (AMD EPYC).", "Together these used 1.7 vCPU-minutes."]}}